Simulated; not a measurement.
{"formula": "Tl2O", "space_group": "R-3m", "property": "relaxed structure and ground state", "method": {"name": "r²SCAN", "program": "ABINIT 10.8.3", "in_general": "The crystal is relaxed with density functional theory in ABINIT, a plane-wave PAW code, using r²SCAN, a meta-GGA functional, with spin. DFT starts from a learned potential's guess (PET-MAD or PET-OMat) where that lies near the starting structure, and from the starting structure too where the guess goes far. A few collinear magnetic orders are tried wherever a moment survives, and the relaxation keeps the starting symmetry unless such an order lowers it. All this is at 0 K, for perfectly ordered crystals, without zero-point energy, spin–orbit coupling, a Hubbard U or long-range dispersion forces. ABINIT's PAW files are the JTH set, which was made with PBE.", "caveats": ["Spin–orbit coupling, which is left out, may narrow or close this gap. In our tests on 202 insulators with thallium, pooled over methods from PBE and r²SCAN to hybrids and G₀W₀, it took 0.15 eV off the gap in the median, and up to 1.0.", "With this program's PAW files, the formation energies of some oxides, nitrides and fluorides lay 0.04 to 0.07 eV per atom from another program's in tests."]}, "structure": {"cell": {"a": 3.542, "c": 39.441}, "sites": [["Tl", "6c", 0, 0, 0.1214], ["Tl", "6c", 0, 0, 0.2885], ["O", "6c", 0, 0, 0.4165]], "relaxed_in": "r²SCAN", "starting_structure": "a measured one from the Crystallography Open Database", "before_relaxation": {"space_group": "R-3m", "cell": {"a": 3.516, "c": 37.84}, "sites": [["Tl", "6c", 0, 0, 0.123], ["Tl", "6c", 0, 0, 0.29], ["O", "6c", 0, 0, 0.417]]}}, "values": {"volume_Å3_per_atom": 23.8, "density_g_per_cm3": 9.88, "formation_energy_eV_per_atom": -0.667, "band_gap_eV": 0.95, "least_direct_gap_eV": 1.03, "magnetic_order": "none"}, "measured": ["Measured at an unlisted temperature: a = 3.516 Å and c = 37.840 Å (Sabrowsky, Zeitschrift für anorganische und allgemeine Chemie 381, 266, 1971; COD 1528007). The relaxed volume is 5.8% larger. In the measured cell, the relaxed fractional coordinates put every atom within 0.07 Å of its measured place."], "notes_on_the_results": {"notes": ["Relaxed Tl₂O: space group R-3m, 6 atoms in the primitive cell, 23.80 Å³ per atom, 9.88 g/cm³", "Neighbours: Tl1 has 3 O at 2.54 Å [TlO₃ trigonal pyramid]. Tl2 has 3 O at 2.54 Å [TlO₃ trigonal pyramid]. O has 6 Tl at 2.54 Å [OTl₆ octahedron]. The shortest Tl–Tl distance is 3.54 Å.", "The strongest bonds, judged by their lengths, form layers, and the shortest contact between those is Tl–Tl at 4.09 Å.", "Formation energy: −0.667 eV per atom, from hcp Tl (space group P6_3/mmc) and O₂ molecules.", "Magnetism: no moments survive from a start with parallel spins.", "Band gap (r²SCAN): 0.95 eV, indirect, from a point near k = (0.06, 0.42, 0.89) to a point near k = (0.49, 0, 0.12). At their nearest, the two edges' k-points lie 0.21 Å⁻¹ apart. The least direct gap is 1.03 eV, at Γ. Spin–orbit coupling, which is left out, may narrow or close this gap. In our tests on 202 insulators with thallium, pooled over methods from PBE and r²SCAN to hybrids and G₀W₀, it took 0.15 eV off the gap in the median, and up to 1.0. Here k is in the reciprocal axes of the conventional cell."]}, "run_times": {"this_calculation": ["ABINIT, r²SCAN single point (6 atoms, 49 k-points, spin-polarised, light settings): 81 s on 16 vCPUs (AMD EPYC).", "The learned potential PET-OMat, finite-difference Hessian to precondition DFT's relaxation, 2 runs (6 atoms): 10 to 12 s each on 4 vCPUs (AMD EPYC).", "ABINIT, r²SCAN relaxation, 2 runs (6 atoms): 7.5 min (100 k-points, 4 steps) and 12 min (169 k-points, 3 steps) on 16 vCPUs (AMD EPYC).", "ABINIT, r²SCAN single point with band energies (6 atoms, 100 k-points, bands at 167 k-points): 2.9 min on 16 vCPUs (AMD EPYC).", "Together these used 6.3 vCPU-hours."]}}